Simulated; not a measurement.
{"molecule": "GeMe3(SiH3)", "what": "How trimethyl(silyl)germane ionises, takes up an electron and breaks into ions, in the gas", "formula": "C3H12GeSi", "ligands": {"Me": "methyl", "SiH3": "silyl"}, "about": "Each species is calculated as one molecule in vacuum, in its lowest form found. Molecules are chosen to fill series, and some have never been made.", "series": ["The ions of GeMe3X, in the gas", "The ions of GeMeₙ(SiH3), in the gas", "The ions of GeMe₄₋ₙ(SiH3)ₙ, in the gas", "Ions by the loss of Me from GeMe3X, in the gas", "Ions by the loss of Me from GeMeₙ(SiH3), in the gas", "Ions by the loss of X from GeMe3X, in the gas", "Ions by the loss of SiH3 from GeMeₙ(SiH3), in the gas"], "method": {"program": "PySCF 2.15.1, with density fitting. Our own code converges most of its orbitals, by direct minimisation, moves the atoms, and does some of its sums in a faster order.", "structures": "Relaxed in ωB97X-D3(BJ) and def2-TZVP (def2-SVP on C and H past 12 atoms), with core potentials beyond Kr, and with diffuse s and p functions for an anion. Differences of its forces gave the harmonic vibrations. Hirshfeld's charges and spins rest on spherical, spin-restricted Hartree–Fock atoms in their ground configurations, with fractional fillings.", "search": "A neutral's shapes, conformers and spins were searched with the learned potential OrbMol-v2, and then with DFT. Each ion was relaxed in its likely spins, first in def2-SVP, from the neutral's structure, from forms that the potential proposed and, with up to 8 atoms, from stretched and bent ones. It's the lowest form that any start reached, even if its bonds changed. Other isomers weren't searched for, and may lie lower.", "energies": "Differences of single points on those structures, with all electrons and scalar relativity (X2C), in x2c-TZVPPall with diffuse s, p and d functions (on H, x2c-TZVPall with a diffuse s). Each electronic state is the lowest found in ωB97X-D3(BJ), and the other methods start from it. Open shells are unrestricted, and so is a singlet where that was found to lower it. The main method is ωB97M-V, whose VV10 term is added after convergence, and B2GP-PLYP is a double hybrid. Each species has the spin that is lowest in ωB97M-V, unless all three other functionals put another lower. PBE0, and r²SCAN more so, tend to spread a hole or an extra electron too widely, which makes such ions too stable. An anion counts only if it holds its electron, in ωB97M-V and at its own structure, since the energy of one that doesn't depends on the basis.", "CCSD(T)": "On BHandHLYP's determinant of the same state, in x2c-QZVPPall with diffuse s to f functions (on H, x2c-TZVPPall with diffuse s and p). The empty orbitals are cut to the natural ones with fillings over about 10⁻⁴, and MP2 adds the rest. The valence is correlated, with the outer core of groups 1 to 12 and the filled d shell of groups 13 and 14. It isn't extrapolated to a complete basis.", "shared_terms": "Every method's value includes the same spin–orbit shift, from two-component X2C with Boettger's screening, in a split-valence basis, with 30% exact and 70% non-collinear Slater exchange, whose spin part is scaled where a transition metal's spin would otherwise change. In tests that scaling itself lowered a state by up to 0.14 eV (2% of an ionisation energy), and which states had it isn't recorded. The shift can also miss much of a degenerate level's lowering, which matters most in small radicals of heavy metals. Adiabatic values and thresholds are for 0 K, with the same unscaled zero-point energies. Vertical ones have none. An affinity is positive where the anion lies below the neutral.", "neutrals_whose_search_was_refined_in_PBE0-D3(BJ)_in_dft": ["GeMe3(SiH3)", "GeMe2(SiH3)", "CH3", "GeMe3", "SiH3"]}, "checks_against_measurements": ["On 58 measured vertical ionisation energies of main-group molecules (all closed-shell, and mostly halides, hydrides and organics), ωB97M-V is off by a mean of 0.14 eV (1.3%), which passes the limit of 3% that was set beforehand, as do its trends. It had no case like this one, so this counts as unchecked.", "On 34 measured adiabatic ionisation energies of main-group molecules (mostly small hydrides, halides and alkyls, and none of Ga, In, Sn or Zn), ωB97M-V is off by a mean of 0.16 eV (1.6%), which passes the limit of 3% that was set beforehand, as do its trends. It had no case like this one, so this counts as unchecked.", "On 16 measured thresholds of dissociative ionisation (of halomethanes, three hydrides and three carbonyls), ωB97M-V is off by a mean of 0.25 eV (2.1%), which passes the limit of 3% that was set beforehand, as do its trends. It had no case like this one, so this counts as unchecked.", "Vertical affinities and the other thresholds have no check of their own."], "check_of_the_search": "120 of these molecules, of up to 25 atoms, were drawn at random and calculated again from other starts, with twice the search. Of 63 main-group ones, 59 kept their ionisation energies and adiabatic affinity within 0.05 eV (about 0.5% of an ionisation energy), and in 1 a value changed by over 0.2 eV or only one search found the ion. Of 57 with a transition metal, 54 kept their ionisation energies and adiabatic affinity within 0.05 eV (about 0.5% of an ionisation energy), and in none a value changed by over 0.2 eV or only one search found the ion.", "check_in_a_second_code": "Psi4 1.11 repeated ωB97M-V's single points for 56 small molecules drawn at random, from its own first guess and with no search for the electronic state. Of 99 adiabatic ionisation energies and affinities, 88 agree within 0.02 eV (about 0.2% of an ionisation energy, or 1% of an affinity), and 9 differ by over 0.1 eV. In 8 of those Psi4's total energies are the higher, as they would be if it stopped in a higher state. The median difference is 0.3 meV. ", "ionisation": {"vertical_ionisation_energy": {"eV": {"ωB97M-V": 9.43, "PBE0-D3(BJ)": 9.25, "r²SCAN-D4": 9.15, "B2GP-PLYP-D3(BJ)": 9.37, "CCSD(T)": 9.51}, "agreement": "They agree on its sign, and span 0.36 eV (4% of ωB97M-V's).", "of_which_eV": {"spin–orbit": 0.0}}, "adiabatic_ionisation_energy": {"eV": {"ωB97M-V": 8.51, "PBE0-D3(BJ)": 8.35, "r²SCAN-D4": 8.31, "B2GP-PLYP-D3(BJ)": 8.44, "CCSD(T)": 8.57}, "agreement": "They agree on its sign, and span 0.26 eV (3% of ωB97M-V's).", "of_which_eV": {"zero-point": -0.04, "spin–orbit": 0.0}}, "the_ion's_relaxation_from_the_neutral's_structure_in_ωB97M-V_eV": -0.87, "the_orbital_that_is_emptied_in_ωB97M-V": {"percent_on": {"Si 3p": 35, "Ge 4p": 27, "C 2p": 17, "H 1s": 15}, "rms_radius_Å": 2.0, "without_that_electron_it_is_a": "doublet"}}, "attachment": {"notes": ["At the neutral's structure, GeMe3(SiH3)⁻ isn't bound in these calculations, so no vertical affinity is given.", "No form of GeMe3(SiH3)⁻ was found that holds its electron and lies less than 1 eV above GeMe3(SiH3), in ωB97X-D3(BJ) and without zero-point energy."]}, "breaking": {"a_threshold_is": "The least energy that an electron has to bring, for two parts at rest in their lowest forms. An ion can appear later than that, since no barrier or rate of breaking is calculated, and attachment happens only at the molecule's resonances, which aren't calculated either. A negative threshold means that the step gives out energy. To break a bond into neutrals or an ion pair, an electron usually has to excite the molecule first, which can take several eV more than the energy given. Only the breaks that are listed were calculated, and another, such as one within a ligand or the loss of H2 or HX, may need less.", "breaks": [{"parts": [{"species": "GeMe2(SiH3)", "name": "dimethyl(silyl)germanium", "spins": {"GeMe2(SiH3)": "doublet", "GeMe2(SiH3)⁺": "singlet", "GeMe2(SiH3)⁻": "singlet"}, "in_ωB97M-V_eV": {"adiabatic ionisation energy": 6.45, "adiabatic electron affinity": 1.65}}, {"species": "CH3", "name": "methyl radical", "spins": {"CH3": "doublet", "CH3⁺": "singlet", "CH3⁻": "singlet"}, "in_ωB97M-V_eV": {"adiabatic ionisation energy": 9.74, "adiabatic electron affinity": 0.05}}], "thresholds": [{"bond dissociation energy at 0 K": "GeMe3(SiH3) → GeMe2(SiH3) + CH3", "eV": {"ωB97M-V": 3.29, "PBE0-D3(BJ)": 3.2, "r²SCAN-D4": 3.02, "B2GP-PLYP-D3(BJ)": 3.25, "CCSD(T)": 3.32}, "agreement": "They agree on its sign, and span 0.30 eV (9% of ωB97M-V's).", "of_which_eV": {"zero-point": -0.21, "spin–orbit": 0.0}}, {"dissociative ionisation": "e⁻ + GeMe3(SiH3) → GeMe2(SiH3)⁺ + CH3 + 2 e⁻", "eV": {"ωB97M-V": 9.74, "PBE0-D3(BJ)": 9.71, "r²SCAN-D4": 9.62, "B2GP-PLYP-D3(BJ)": 9.71, "CCSD(T)": 9.87}, "agreement": "They agree on its sign, and span 0.25 eV (3% of ωB97M-V's).", "of_which_eV": {"zero-point": -0.21, "spin–orbit": 0.0}, "dissociation_energy_of_GeMe3(SiH3)⁺_into_these_in_ωB97M-V_eV": 1.22}, {"dissociative ionisation": "e⁻ + GeMe3(SiH3) → GeMe2(SiH3) + CH3⁺ + 2 e⁻", "eV": {"ωB97M-V": 13.02, "PBE0-D3(BJ)": 13.19, "r²SCAN-D4": 13.17, "B2GP-PLYP-D3(BJ)": 13.02, "CCSD(T)": 13.13}, "agreement": "They agree on its sign, and span 0.17 eV (1% of ωB97M-V's).", "of_which_eV": {"zero-point": -0.16, "spin–orbit": 0.0}, "dissociation_energy_of_GeMe3(SiH3)⁺_into_these_in_ωB97M-V_eV": 4.51}, {"dissociative attachment": "e⁻ + GeMe3(SiH3) → GeMe2(SiH3)⁻ + CH3", "eV": {"ωB97M-V": 1.64, "PBE0-D3(BJ)": 1.66, "r²SCAN-D4": 1.46, "B2GP-PLYP-D3(BJ)": 1.69, "CCSD(T)": 1.67}, "agreement": "They agree on its sign, and span 0.23 eV (14% of ωB97M-V's).", "of_which_eV": {"zero-point": -0.27, "spin–orbit": 0.0}}, {"dissociative attachment": "e⁻ + GeMe3(SiH3) → GeMe2(SiH3) + CH3⁻", "eV": {"ωB97M-V": 3.24, "PBE0-D3(BJ)": 3.27, "r²SCAN-D4": 3.15, "B2GP-PLYP-D3(BJ)": 3.3, "CCSD(T)": 3.27}, "agreement": "They agree on its sign, and span 0.15 eV (5% of ωB97M-V's).", "of_which_eV": {"zero-point": -0.24, "spin–orbit": 0.0}}, {"ion pair": "e⁻ + GeMe3(SiH3) → GeMe2(SiH3)⁺ + CH3⁻ + e⁻", "eV": {"ωB97M-V": 9.68, "PBE0-D3(BJ)": 9.78, "r²SCAN-D4": 9.75, "B2GP-PLYP-D3(BJ)": 9.76, "CCSD(T)": 9.82}, "agreement": "They agree on its sign, and span 0.14 eV (1% of ωB97M-V's).", "of_which_eV": {"zero-point": -0.24, "spin–orbit": 0.0}}]}, {"parts": [{"species": "GeMe3", "name": "trimethylgermanium", "spins": {"GeMe3": "doublet", "GeMe3⁺": "singlet", "GeMe3⁻": "singlet"}, "in_ωB97M-V_eV": {"adiabatic ionisation energy": 6.23, "adiabatic electron affinity": 1.22}}, {"species": "SiH3", "name": "silyl radical", "spins": {"SiH3": "doublet", "SiH3⁺": "singlet", "SiH3⁻": "singlet"}, "in_ωB97M-V_eV": {"adiabatic ionisation energy": 7.97, "adiabatic electron affinity": 1.45}}], "thresholds": [{"bond dissociation energy at 0 K": "GeMe3(SiH3) → GeMe3 + SiH3", "eV": {"ωB97M-V": 3.15, "PBE0-D3(BJ)": 3.08, "r²SCAN-D4": 2.96, "B2GP-PLYP-D3(BJ)": 3.16, "CCSD(T)": 3.18}, "agreement": "They agree on its sign, and span 0.22 eV (7% of ωB97M-V's).", "of_which_eV": {"zero-point": -0.13, "spin–orbit": 0.0}}, {"dissociative ionisation": "e⁻ + GeMe3(SiH3) → GeMe3⁺ + SiH3 + 2 e⁻", "eV": {"ωB97M-V": 9.39, "PBE0-D3(BJ)": 9.35, "r²SCAN-D4": 9.32, "B2GP-PLYP-D3(BJ)": 9.41, "CCSD(T)": 9.51}, "agreement": "They agree on its sign, and span 0.19 eV (2% of ωB97M-V's).", "of_which_eV": {"zero-point": -0.13, "spin–orbit": 0.0}, "dissociation_energy_of_GeMe3(SiH3)⁺_into_these_in_ωB97M-V_eV": 0.87}, {"dissociative ionisation": "e⁻ + GeMe3(SiH3) → GeMe3 + SiH3⁺ + 2 e⁻", "eV": {"ωB97M-V": 11.13, "PBE0-D3(BJ)": 11.31, "r²SCAN-D4": 11.3, "B2GP-PLYP-D3(BJ)": 11.17, "CCSD(T)": 11.27}, "agreement": "They agree on its sign, and span 0.18 eV (2% of ωB97M-V's).", "of_which_eV": {"zero-point": -0.1, "spin–orbit": 0.0}, "dissociation_energy_of_GeMe3(SiH3)⁺_into_these_in_ωB97M-V_eV": 2.61}, {"dissociative attachment": "e⁻ + GeMe3(SiH3) → GeMe3⁻ + SiH3", "eV": {"ωB97M-V": 1.93, "PBE0-D3(BJ)": 1.98, "r²SCAN-D4": 1.83, "B2GP-PLYP-D3(BJ)": 2.0, "CCSD(T)": 1.92}, "agreement": "They agree on its sign, and span 0.17 eV (9% of ωB97M-V's).", "of_which_eV": {"zero-point": -0.2, "spin–orbit": 0.0}}, {"dissociative attachment": "e⁻ + GeMe3(SiH3) → GeMe3 + SiH3⁻", "eV": {"ωB97M-V": 1.71, "PBE0-D3(BJ)": 1.77, "r²SCAN-D4": 1.69, "B2GP-PLYP-D3(BJ)": 1.91, "CCSD(T)": 1.81}, "agreement": "They agree on its sign, and span 0.22 eV (13% of ωB97M-V's).", "of_which_eV": {"zero-point": -0.18, "spin–orbit": 0.0}}, {"ion pair": "e⁻ + GeMe3(SiH3) → GeMe3⁺ + SiH3⁻ + e⁻", "eV": {"ωB97M-V": 7.94, "PBE0-D3(BJ)": 8.03, "r²SCAN-D4": 8.05, "B2GP-PLYP-D3(BJ)": 8.17, "CCSD(T)": 8.13}, "agreement": "They agree on its sign, and span 0.23 eV (3% of ωB97M-V's).", "of_which_eV": {"zero-point": -0.18, "spin–orbit": 0.0}}]}], "notes": ["In ωB97M-V the lowest dissociative ionisation here is e⁻ + GeMe3(SiH3) → GeMe3⁺ + SiH3 + 2 e⁻, at 9.39 eV. It's the lowest in the other methods too.", "In ωB97M-V the lowest dissociative attachment here is e⁻ + GeMe3(SiH3) → GeMe2(SiH3)⁻ + CH3, at 1.64 eV. It's the lowest in the other methods too."]}, "structures": [{"species": "GeMe3(SiH3)", "spin": "singlet", "in_ωB97X-D3(BJ)": {"parts": [{"part": "Ge", "count": 1, "Hirshfeld_charge_e": 0.3}, {"part": "Me", "count": 3, "distances_Å": {"Ge–C": 1.957}, "Hirshfeld_charge_e": -0.08}, {"part": "SiH3", "count": 1, "distances_Å": {"Ge–Si": 2.371}, "Hirshfeld_charge_e": -0.05}], "angles_degrees": {"C–Ge–C": [109], "C–Ge–Si": [110]}, "zero_point_energy_eV": 3.687, "atoms_Å": "Ge 0.000 0.000 0.000; C -1.717 -0.899 0.270; H -1.594 -1.749 0.959; H -2.114 -1.281 -0.682; H -2.457 -0.209 0.702; C 0.667 0.637 1.726; H -0.038 1.350 2.179; H 1.639 1.139 1.610; H 0.795 -0.210 2.418; C 1.280 -1.278 -0.747; H 1.410 -2.129 -0.061; H 0.927 -1.665 -1.715; H 2.261 -0.805 -0.901; Si -0.272 1.829 -1.485; H -0.779 1.370 -2.809; H 1.023 2.532 -1.709; H -1.243 2.819 -0.941"}}, {"species": "GeMe3(SiH3)⁺", "spin": "doublet", "⟨S²⟩_in_ωB97M-V": 0.75, "starts_relaxed": {"by the learned potential": 20, "by DFT": 2}, "in_ωB97X-D3(BJ)": {"parts": [{"part": "Ge", "count": 1, "Hirshfeld_charge_e": 0.48, "Hirshfeld_spin": 0.29}, {"part": "Me", "count": 3, "distances_Å": {"Ge–C": 1.928}, "Hirshfeld_charge_e": 0.05, "Hirshfeld_spin": 0.06}, {"part": "SiH3", "count": 1, "distances_Å": {"Ge–Si": 2.673}, "Hirshfeld_charge_e": 0.38, "Hirshfeld_spin": 0.54}], "angles_degrees": {"C–Ge–C": [118], "C–Ge–Si": [99]}, "zero_point_energy_eV": 3.646, "atoms_Å": "Ge 0.000 0.000 0.000; C -1.826 -0.618 0.009; H -1.866 -1.500 0.672; H -2.153 -0.927 -0.994; H -2.508 0.144 0.411; C 0.634 0.945 1.555; H -0.109 1.669 1.919; H 1.589 1.451 1.358; H 0.799 0.194 2.347; C 1.284 -1.015 -1.018; H 1.505 -1.930 -0.442; H 0.880 -1.314 -1.995; H 2.223 -0.460 -1.151; Si -0.283 2.076 -1.659; H -0.772 1.392 -2.874; H 1.102 2.587 -1.701; H -1.266 2.891 -0.918"}}], "run_times": ["ωB97X-D3(BJ) relaxations of a neutral species, with its vibrations, and its single points in four functionals and with spin–orbit coupling, and its ions at that structure, its Hartree–Fock orbitals and its dipole in small fields, in PySCF (17 atoms): 463 s on 8 vCPUs (AMD EPYC).", "CCSD(T) in a quadruple-zeta basis, in PySCF, 15 runs (13 to 17 atoms): 97 to 1,731 s each on 16 vCPUs (AMD EPYC, Intel Xeon).", "search over the ions' shapes, conformers and spins, with the learned potential OrbMol-v2, 5 runs (4 to 17 atoms): 14 to 90 s each on 4 vCPUs (AMD EPYC).", "ωB97X-D3(BJ) relaxations of a cation, with its vibrations, and its single points in four functionals and with spin–orbit coupling, in PySCF (17 atoms): 578 s on 8 vCPUs (AMD EPYC).", "ωB97X-D3(BJ) relaxations of an anion, in PySCF (17 atoms): 340 s on 8 vCPUs (Intel Xeon).", "ωB97X-D3(BJ) relaxations of a neutral species, with its vibrations, and its single points in four functionals and with spin–orbit coupling, and its ions at that structure, its Hartree–Fock orbitals and its dipole in small fields, in PySCF, 4 runs (4 to 13 atoms): 35 to 623 s each on 4 vCPUs (AMD EPYC, Intel Xeon).", "ωB97X-D3(BJ) relaxations of a cation, with its vibrations, and its single points in four functionals and with spin–orbit coupling, in PySCF, 4 runs (4 to 13 atoms): 17 to 347 s each on 4 vCPUs (AMD EPYC).", "ωB97X-D3(BJ) relaxations of an anion, with its vibrations, and its single points in four functionals and with spin–orbit coupling, in PySCF, 4 runs (4 to 13 atoms): 29 to 376 s each on 4 vCPUs (AMD EPYC).", "CCSD(T) in a quadruple-zeta basis, in PySCF, 6 runs (4 atoms): 8 to 25 s each on 4 vCPUs (AMD EPYC)."]}